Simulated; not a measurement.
{"title": "Pd dissolved in ZrB₂", "series": ["Guests in ZrB₂, between the sites", "Guests in ZrB₂, on the B site", "Guests in ZrB₂, on the Zr site", "Pd in conducting borides, oxides and phosphides, between the sites", "Pd in conducting borides, oxides and phosphides, on a metal's site", "Pd in conducting borides, oxides and phosphides, on a non-metal's site"], "method": "Plane-wave PAW DFT in our DFT code, in a neutral periodic cell of the ideal crystal, of fixed size, at 0 K, with no zero-point energy or spin–orbit coupling. The learned potential PET-OMat-S 1.0 proposed starting structures, and gives none of the values. r²SCAN relaxed them with quicker settings: a 2×2×2 k-mesh, a smearing of 0.2 eV, coarser grids, larger cores for a host's late metals, and plane waves that fade out around 390 eV. r²SCAN's energies are single points at those structures, on a 5×5×5 mesh (interpolated from a coarser one) with that cutoff at 390 eV and a search for lower electronic and magnetic states, and are extrapolated from a smearing of 0.1 eV to none. PBEsol, RPBE and optB86b-vdW gave single points on the coarse mesh, with spin only where r²SCAN has moments and with those structures stretched to each one's own lattice, and take r²SCAN's correction for the mesh.", "definitions": "A solution energy is that of putting one guest atom in the crystal, and is positive where that costs energy. The guest comes from face-centred cubic Pd. A removed host atom goes to a reservoir at either of two limits. Each is where the host meets that pure element (hexagonal close-packed Zr; α-rhombohedral B) or, if that comes first, where the other element's vacancies cost nothing. Each method has its own limits, which are named as in r²SCAN. These are outer bounds, which ignore antisites, the host's other compounds and any that the guest would form. A relaxation volume is by how much the defect would swell the crystal at a fixed shape (which the bulk modulus also assumes), from the cell's pressure. The strain energy is roughly what that swelling would take off the solution energy, and hasn't been taken off. A route's highest saddle includes the making of any vacancy, and so is its activation energy in equilibrium, along its easiest direction. Routes and sites that aren't listed aren't compared, and may be lower.", "known_errors": "These solution energies haven't been checked against measurements. Interstitials' barriers in compounds haven't been checked against measurements. In compounds, activation energies were on average 51% off the measured ones, and 9 of 10 were too high. That misses our mark for the values. In tests, a final mesh 1.6 times as dense moved 9 solution energies by 0.03 eV on average (0.9% of their size, and 0.06 eV at most). Cells of twice the size moved 15 solution energies by 0.05 eV on average (1.4% of their size, and 0.19 eV at most). VASP in our DFT code's place moved 9 solution energies by 0.01 eV on average (0.3% of their size, and 0.03 eV at most).", "doubts": ["Some of these results are doubtful; see the notes after them."], "host": {"name": "ZrB₂", "structure": "AlB₂ type", "space_group": "P6/mmm (191)", "r²SCAN lattice constants, Å": [3.168, 3.168, 3.551], "r²SCAN bulk modulus, GPa": 243, "supercell": "192 sites, at least 12.67 Å from their images", "formation energy, eV per atom": {"r²SCAN": -1.07, "PBEsol": -1.08, "RPBE": -1.0, "optB86b-vdW": -1.05}, "r²SCAN mean Bader charges, e": {"Zr": 1.65, "B": -0.83}, "r²SCAN chemical potentials, in eV from the pure elements'": {"Zr-rich": {"Zr": 0.0, "B": -1.6}, "B-rich": {"Zr": -3.2, "B": 0.0}}}, "sites": {"on the Zr site": {"solution energy, eV": {"against pure Zr": {"r²SCAN": 5.08, "PBEsol": 5.09, "RPBE": 4.8, "optB86b-vdW": 5.01}, "Zr-rich": {"r²SCAN": 5.08, "PBEsol": 5.09, "RPBE": 4.8, "optB86b-vdW": 5.01}, "B-rich": {"r²SCAN": 1.88, "PBEsol": 1.84, "RPBE": 1.81, "optB86b-vdW": 1.85}}, "agreement": "r²SCAN, PBEsol, RPBE and optB86b-vdW put its value against pure Zr from 4.80 to 5.09 eV, a spread of 6% of r²SCAN's value.", "in r²SCAN": {"guest's nearest atoms' distances, Å": {"B": [2.31, 2.31, 2.31, 2.31, 2.31, 2.31, 2.88, 2.88, 2.88, 2.88, 2.88, 2.88]}, "guest's Bader charge, e": -0.07, "guest's Bader volume, Å³": 14.9, "guest's moment, μB": 0.0, "relaxation volume, Å³": -0.1, "those distances in the perfect crystal, Å": {"B": [2.55, 2.55, 2.55, 2.55, 2.55, 2.55, 2.55, 2.55, 2.55, 2.55, 2.55, 2.55], "Zr": [3.17, 3.17, 3.17, 3.17, 3.17, 3.17]}, "guest's distance from the site, Å": 0.44, "largest move of a host atom, Å": 0.06, "strain energy of the fixed cell, eV": 0.0, "atoms around the guest (x y z from it, Å)": "B 1.60 0.92 1.39; B 0.00 -1.85 1.39; B -1.60 -0.92 1.39; B 0.00 1.85 1.39; B 1.60 -0.92 1.39; B -1.60 0.92 1.39; B 1.57 0.91 -2.24; B 0.00 -1.81 -2.24; B -1.57 -0.91 -2.24; B 0.00 1.81 -2.24; B 1.57 -0.91 -2.24; B -1.57 0.91 -2.24; Zr 0.00 0.00 3.14; Zr 3.13 0.00 -0.45; Zr 1.56 -2.71 -0.45; Zr -1.57 2.71 -0.45; Zr -3.13 0.00 -0.45; Zr 1.57 2.71 -0.45; Zr -1.57 -2.71 -0.45"}}, "on the B site": {"solution energy, eV": {"against pure B": {"r²SCAN": 3.9, "PBEsol": 3.98, "RPBE": 3.9, "optB86b-vdW": 3.97}, "Zr-rich": {"r²SCAN": 2.3, "PBEsol": 2.36, "RPBE": 2.41, "optB86b-vdW": 2.39}, "B-rich": {"r²SCAN": 3.9, "PBEsol": 3.98, "RPBE": 3.9, "optB86b-vdW": 3.97}}, "agreement": "r²SCAN, PBEsol, RPBE and optB86b-vdW put its value against pure B from 3.90 to 3.98 eV, a spread of 2% of r²SCAN's value.", "in r²SCAN": {"guest's nearest atoms' distances, Å": {"B": [2.05, 2.05, 2.05], "Zr": [2.64, 2.64, 2.64, 2.64, 2.64, 2.64]}, "guest's Bader charge, e": -1.33, "guest's Bader volume, Å³": 16.1, "guest's moment, μB": 0.0, "relaxation volume, Å³": 15.6, "those distances in the perfect crystal, Å": {"B": [1.83, 1.83, 1.83]}, "guest's distance from the site, Å": 0.0, "largest move of a host atom, Å": 0.22, "strain energy of the fixed cell, eV": 0.09, "atoms around the guest (x y z from it, Å)": "B -1.77 1.02 0.00; B 0.00 -2.05 0.00; B 1.77 1.02 0.00; Zr 1.64 -0.94 1.84; Zr 1.64 -0.94 -1.84; Zr 0.00 1.89 1.84; Zr -1.64 -0.95 1.84; Zr 0.00 1.89 -1.84; Zr -1.64 -0.95 -1.84; B -1.62 2.77 0.00; B 3.21 0.02 0.00; B 1.59 -2.79 0.00; B -1.59 -2.79 0.00; B -3.21 0.02 0.00; B 1.62 2.77 0.00"}}, "added, as an interstitial": {"solution energy, eV": {"r²SCAN": 7.55, "PBEsol": 7.7, "RPBE": 7.43, "optB86b-vdW": 7.54}, "agreement": "r²SCAN, PBEsol, RPBE and optB86b-vdW put it from 7.43 to 7.70 eV, a spread of 4% of r²SCAN's value.", "in r²SCAN": {"form": "The guest is on a site of B, 0.07 Å from its centre. Empty or shared site: B (1.8 Å from the guest). An atom of B (2.1 Å from the guest) lies off the sites, 1.45 Å from an atom of B. An atom of B (2.1 Å from the guest) lies off the sites, 1.45 Å from an atom of B.", "guest's nearest atoms' distances, Å": {"B": [2.07, 2.07, 2.07, 2.07], "Zr": [2.66, 2.66, 2.68, 2.68, 2.68, 2.68]}, "guest's moment, μB": 0.0, "relaxation volume, Å³": 27.7, "atoms around the guest (x y z from it, Å)": "B -2.04 0.34 0.00; B -1.31 1.60 0.00; B 1.81 1.00 0.00; B 0.04 -2.07 0.00; Zr 1.68 -0.97 1.83; Zr 1.68 -0.97 -1.83; Zr -1.59 -1.05 1.87; Zr 0.11 1.91 -1.88; Zr 0.11 1.91 1.87; Zr -1.59 -1.05 -1.88; B -1.55 -2.86 0.00; B 1.70 2.77 0.00; B 3.26 -0.01 0.00; B 1.64 -2.82 0.00; B -3.41 -0.30 0.00; B -1.44 3.10 0.00", "strain energy of the fixed cell, eV": 0.29}}}, "compared": {"Zr-rich": {"lowest of these sites": {"r²SCAN": "B site", "PBEsol": "B site", "RPBE": "B site", "optB86b-vdW": "B site"}, "each route's highest saddle over the guest on its lowest site, eV": {"as an interstitial": {"r²SCAN": 8.62, "PBEsol": 8.56, "RPBE": 8.32, "optB86b-vdW": 8.43}, "by Zr vacancies": {"r²SCAN": 12.2, "PBEsol": 12.81, "RPBE": 11.5, "optB86b-vdW": 12.2}}, "lowest of these routes": {"r²SCAN": "as an interstitial", "PBEsol": "as an interstitial", "RPBE": "as an interstitial", "optB86b-vdW": "as an interstitial"}}, "B-rich": {"lowest of these sites": {"r²SCAN": "Zr site", "PBEsol": "Zr site", "RPBE": "Zr site", "optB86b-vdW": "Zr site"}, "each route's highest saddle over the guest on its lowest site, eV": {"as an interstitial": {"r²SCAN": 9.03, "PBEsol": 9.07, "RPBE": 8.92, "optB86b-vdW": 8.97}, "by Zr vacancies": {"r²SCAN": 6.21, "PBEsol": 6.84, "RPBE": 6.12, "optB86b-vdW": 6.42}}, "lowest of these routes": {"r²SCAN": "by Zr vacancies", "PBEsol": "by Zr vacancies", "RPBE": "by Zr vacancies", "optB86b-vdW": "by Zr vacancies"}}}, "notes_on_the_results": {"doubts": ["In r²SCAN the guest and a vacancy on the Zr sites still repel by 0.29 eV when 5.49 Å apart. If that comes from the cell's size, that site's solution, binding and activation energies are off by up to as much.", "The route as an interstitial has doubts, which its own record lists.", "The route by Zr vacancies has doubts, which its own record lists."]}, "run_times": ["r²SCAN relaxation of the perfect supercell, in our DFT code (192 atoms): 78 s on 16 vCPUs (AMD EPYC).", "r²SCAN single points at the full cutoff, on the fine mesh with a search for lower electronic states, and on the coarse mesh, in our DFT code (192 atoms): 706 s on 16 vCPUs (Intel Xeon).", "single points in PBEsol, RPBE, optB86b-vdW, in our DFT code (192 atoms): 275 s on 8 vCPUs (AMD EPYC).", "relaxations of a reference crystal or molecule in each functional, in our DFT code, 8 runs (1 to 36 atoms): 6 to 49 s each on 8 vCPUs (AMD EPYC, Intel Xeon).", "a search for single sites' forms with the learned potential PET-OMat-S 1.0, which only proposes structures, 2 runs (192 atoms): 148 to 155 s each on 4 vCPUs (AMD EPYC).", "r²SCAN relaxations of one site, in our DFT code, 2 runs (192 atoms): 128 to 349 s each on 8 vCPUs (AMD EPYC 9755).", "r²SCAN single points at the full cutoff, on the fine mesh with a search for lower electronic states, and on the coarse mesh, in our DFT code, 6 runs (192 to 193 atoms): 31 to 34 s each on one H100.", "single points in PBEsol, RPBE, optB86b-vdW, in our DFT code, 3 runs (192 to 193 atoms): 10 to 27 s each on one H100.", "a search for forms and paths with the learned potential PET-OMat-S 1.0, which only proposes structures (193 atoms): 2,717 s on 8 vCPUs (AMD EPYC).", "a stretch of the search for the lowest path, which is many r²SCAN relaxations and elastic bands, in our DFT code, 2 runs (193 atoms): 697 to 1,587 s each on one H100.", "a search for forms and paths with the learned potential PET-MAD-S 1.6, which only proposes structures (193 atoms): 5,351 s on 8 vCPUs (Intel Xeon)."]}